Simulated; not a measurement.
{"material": "amorphous Si₆₅B₂₆Al₉ oxide", "nominal_atomic_percent": {"Al": 3.19, "B": 9.2, "O": 64.6, "Si": 23.01}, "how_its_cells_were_made": "The learned potential PET-MAD-S 1.6 cooled 6 melts of about 99 atoms (starting temperature 4300 to 4500 K) at 120 K/ps, with its pressure corrected to DFT's, to 45% of their starting temperature, and then to 300 K in a few ps. VASP, in r²SCAN+rVV10 without spin, then relaxed each glass's atoms and volume at 0 K. Springs kept the hot anions from pairing. So fast a quench leaves more disorder than a real glass has, and the composition may really crystallise or unmix.", "cell": "Number 1 of 5. One cell's values scatter about the glass's.", "atoms_in_the_cell": {"Al": 3, "B": 9, "O": 64, "Si": 23}, "structure": {"method": "A learned potential's quench, last relaxed in r²SCAN+rVV10 by our DFT code.", "cubic_cell_side_angstrom": 11.49, "positions_angstrom": {"Al": [[10.34, 9.9, 7.74], [4.51, 8.6, 2.82], [2.73, 6.45, 1.36]], "B": [[7.15, 8.73, 1.9], [8.07, 2.89, 11.32], [8.08, 6.81, 8.36], [0.56, 7.62, 0.09], [10.53, 1.81, 11.3], [1.93, 2.15, 7.48], [9.27, 3.07, 7.85], [1.75, 6.43, 7.87], [9.39, 0.75, 6.75]], "O": [[7.05, 0.17, 10.21], [2.13, 10.15, 7.34], [5.03, 7.43, 10.32], [10.1, 3.86, 8.6], [0.44, 10.86, 0.16], [5.81, 4.54, 6.63], [9.74, 1.83, 7.55], [2.45, 5.79, 8.83], [1.4, 7.56, 1.14], [2.31, 10.78, 4.82], [10.84, 8.44, 6.69], [1.41, 0.2, 2.49], [0.47, 5.99, 7.56], [4.56, 0.61, 9.27], [11.19, 9.91, 9.24], [6.87, 7.99, 0.75], [11.01, 1.56, 1.03], [10.26, 11.22, 6.65], [4.03, 7.61, 4.16], [3.21, 2.4, 7.92], [8.37, 10.73, 4.11], [6.75, 9.99, 6.22], [10.36, 8.92, 3.9], [6.03, 0.41, 4.65], [5.1, 0.75, 0.39], [6.18, 9.06, 2.76], [3.7, 0.96, 3.46], [9.0, 1.77, 11.19], [0.92, 2.9, 7.94], [8.15, 0.79, 6.16], [9.42, 10.64, 11.05], [6.2, 5.56, 0.08], [1.64, 1.14, 6.6], [6.24, 4.16, 9.25], [7.14, 7.52, 7.66], [5.85, 2.11, 7.63], [4.83, 2.77, 4.98], [5.91, 2.01, 2.67], [11.15, 2.0, 10.15], [10.96, 8.49, 0.03], [0.75, 4.26, 10.2], [9.38, 6.59, 7.92], [8.47, 9.09, 2.05], [2.8, 5.66, 2.88], [10.34, 10.95, 2.34], [3.46, 5.16, 5.46], [2.74, 8.81, 9.66], [0.68, 6.8, 10.48], [10.41, 6.51, 5.4], [7.76, 6.3, 9.57], [6.89, 2.64, 0.4], [8.46, 8.28, 5.56], [8.35, 4.09, 10.82], [2.79, 5.44, 11.45], [8.67, 9.51, 7.98], [5.3, 5.23, 3.99], [5.07, 9.95, 10.6], [7.54, 0.29, 1.26], [2.18, 7.58, 7.28], [4.48, 8.92, 8.08], [4.39, 7.34, 1.38], [8.07, 3.56, 7.46], [3.45, 9.94, 2.57], [4.09, 0.29, 6.67]], "Si": [[7.69, 8.86, 6.89], [2.55, 11.33, 6.3], [10.67, 6.74, 7.01], [4.4, 8.77, 9.72], [0.01, 3.29, 9.19], [7.09, 5.06, 10.31], [8.24, 0.17, 11.3], [1.72, 5.55, 10.28], [4.46, 1.35, 7.84], [6.49, 3.6, 7.74], [3.81, 6.03, 4.07], [4.9, 4.36, 5.31], [5.42, 0.01, 10.46], [2.73, 11.16, 3.29], [9.34, 9.95, 3.1], [6.3, 1.39, 1.27], [10.0, 8.09, 5.2], [0.11, 0.1, 1.56], [7.33, 11.19, 5.27], [5.09, 1.53, 3.99], [5.62, 7.07, 0.3], [10.9, 9.91, 10.8], [2.82, 8.87, 8.0]]}}, "density": {"method": "The volume that VASP's r²SCAN+rVV10 gave after the learned potential's quench.", "known_error": "It was 4% from the measured density (root mean square) in 45 oxide glasses and dense films.", "g_per_cm3": 2.02}, "thermal_conductivity": {"method": "Calculated by the harmonic theory of Allen and Feldman, in r²SCAN+rVV10 without spin, by our plane-wave PAW DFT code. That relaxed the cell's atoms again at its volume, to 0.003 eV/Å, and found its force constants by perturbation theory, at 500 eV and Γ. They were interpolated to 4×4×4 wavevectors, with the long-ranged forces of the Born charges. A mode's diffusivity sums its couplings to the others by the heat flux, and we gave that sum's delta function a Gaussian's standard deviation of 1.6 meV, which is four spacings of the lower half of the modes. The modes have Bose–Einstein statistics, and the structure is frozen at every temperature. Anharmonicity, the long free paths of sound waves, any electrons' heat and a film's interfaces are left out.", "known_error": "It usually reads low, and it failed its check on films. For about 55 bulk oxide glasses at room temperature, it gave a median 0.8 of the measured value, and 0.65 to 1.1 for eight in ten. About a quarter of those were measured as diffusivities, which we multiplied by our own heat capacities. For 19 oxide and nitride films the median was 0.8 too, but that range was 0.5 to 1.6, and it predicted the changes between one laboratory's films no better than assuming none. In–Zn and In–Ga–Zn oxides read 0.45 to 0.75, and no oxide of Hf or Zr could be checked. Other temperatures are nearly unchecked, and the cold values can be much lower still, as Si₃N₄'s was at 100 K.", "at_300_k_w_per_m_k": 0.708, "along_x_y_and_z_at_300_k_w_per_m_k": [0.697, 0.67, 0.755], "by_temperature_w_per_m_k": {"100 K": 0.349, "150 K": 0.484, "200 K": 0.581, "250 K": 0.653, "300 K": 0.708, "400 K": 0.784, "500 K": 0.833, "600 K": 0.866}}, "dielectric_response": {"method": "Perturbation theory in r²SCAN+rVV10 by our DFT code, on a shifted 2×2×2 mesh, with the ions' part from the harmonic modes at Γ. One soft mode can dominate that part in a cell.", "known_error": "These weren't themselves checked against measurements. In 356 oxide cells both constants were a median 2% above those of a method in VASP, whose static constant erred by about 25% against measured oxides. That one was 1.6 to 1.8 times too high for five of nine films with much La or Zr, and only 0.4 to 0.6 of the four highest measured constants, those of Nb₂O₅, SrTa₂O₆, LaLuO₃ and a bismuth borate.", "electronic_dielectric_constant": 2.07, "static_dielectric_constant": 3.5, "mean_born_charges_e": {"Al": 2.51, "B": 2.16, "O": -1.54, "Si": 3.11}}, "notes_on_the_results": {"remarks": ["One melt gave no relaxation. The relaxation stalled."]}, "run_times": ["r²SCAN+rVV10 relaxation, perturbation theory with a field and Allen–Feldman sums in our DFT code (99 atoms): 637 s on 16 vCPUs (AMD EPYC)."]}